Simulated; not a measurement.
{"material": "amorphous Ta₉₁W₉ oxide", "family": "optical oxide films and glasses", "design": {"base": "Ta", "second": "W", "second_percent": 9, "third": null, "third_percent": 0, "fourth": null, "fourth_percent": 0}, "nominal_atomic_percent": {"O": 71.79, "Ta": 25.67, "W": 2.54}, "method": "One cell of this glass, which learned potentials quenched from the melt and DFT then relaxed. One cell's values scatter about the glass's. Springs kept the hot anions from pairing. So fast a quench leaves more disorder than a real glass has, and the composition may really crystallise or unmix. VASP then calculated the cells in r²SCAN+rVV10 at one k-point, without spin. A cell counts as relaxed if no force is over 0.15 eV/Å. A learned potential proposes how the ions follow a strain or a field, and directions in which it slides are pinned. That can leave one cell's modulus a fifth too high. The moduli are Voigt's averages, an upper bound. Neighbours are counted within 1.32 times the cation's usual distance to its three nearest anions, and their means are over the cations. The mean bond length averages each kind of bond's median. The formation energy is from the elements' crystals and molecules, whose runs had their own cutoff and k-meshes, with no correction. The electrons' responses are plain r²SCAN's. The spectrum is of independent electrons on a finer mesh, with the empty bands raised by HSE06's shift. Tauc's line is fitted where α is 30,000 to 200,000 per cm, and no gap is given where it ends well below the cells' lowest transitions. The index is at 633 nm, from ε∞ in a finite field, with that spectrum's dispersion.", "check_against_measurements": {"summary": "Against measurements on dense films and bulk glasses of oxides and oxynitrides, this method's mean error, and its root-mean-square error in a change, were: density 1% low and 5% (45 cases); Young's modulus 18% low and 21% (29 cases); index 1% high and 3% (34 cases); dielectric constant κ 3% low and 37% (76 cases); Tauc gap 13% low and 23% (31 cases, and 1 with no value). Over amorphous materials of all sorts, they were 1% high and 2% for 50 bond lengths, and 1% high and 13% for 53 coordination numbers. No formation energy or thermal conductivity was compared.", "properties": {"density": {"bar": "met", "least_change_taken_as_resolved": "12%"}, "Young's modulus": {"bar": "missed, with an error in a change of 21% (23% among films), against a bar of 11% and 64% for predicting no change", "least_change_taken_as_resolved": "26%"}, "refractive index": {"bar": "missed, with an error in a change of 4.1% among films, against a bar of 3.5% and 19% for predicting no change", "least_change_taken_as_resolved": "7%"}, "dielectric constant κ": {"bar": "missed, with an error in a change of 37% (45% among films), against a bar of 15% and 90% for predicting no change", "least_change_taken_as_resolved": "57%"}, "Tauc gap": {"bar": "missed, with an error in a change of 23%, against a bar of 9% and 39% for predicting no change", "least_change_taken_as_resolved": "26%"}, "mean bond length": {"bar": "missed, with an error in a change of 2.7% among films, against a bar of 2% and 22% for predicting no change", "least_change_taken_as_resolved": "4%"}, "mean coordination number": {"bar": "missed, with an error in a change of 13% (15% among films), against a bar of 10% and 69% for predicting no change", "least_change_taken_as_resolved": "17%"}}}, "atoms_in_the_cell": {"O": 74, "Ta": 26, "W": 3}, "density_g_per_cm3": 6.899, "youngs_modulus_gpa": 82.63, "mean_coordination": 5.655, "mean_bond_length_angstrom": 1.953, "formation_energy_ev_per_atom": -2.922, "static_dielectric_constant": 17.861, "refractive_index": 2.052, "tauc_gap_ev": 4.507, "bulk_modulus_gpa": 70.426, "shear_modulus_gpa": 31.672, "electronic_dielectric_constant": 4.027, "hse06_gap_between_levels_at_gamma_ev": 4.214, "failures": [], "structure_from_the_learned_potential": {"cubic_cell_side_angstrom": 11.607, "positions_angstrom": {"O": [[10.789, 10.377, 11.545], [10.087, 3.879, 4.431], [1.372, 6.204, 8.722], [0.717, 8.194, 10.578], [7.68, 1.316, 2.39], [10.037, 2.568, 2.217], [0.095, 5.42, 6.072], [7.244, 7.714, 1.72], [0.202, 0.369, 9.287], [0.257, 11.343, 5.006], [1.651, 7.763, 6.85], [2.274, 3.949, 7.175], [7.481, 1.493, 4.803], [7.707, 10.417, 7.067], [4.706, 9.304, 0.887], [2.816, 0.747, 4.92], [4.852, 2.751, 9.791], [6.056, 8.2, 10.097], [0.335, 1.163, 0.188], [7.357, 10.319, 0.453], [7.608, 6.569, 4.164], [3.193, 1.626, 0.918], [3.371, 6.795, 2.924], [6.065, 1.041, 7.8], [10.618, 4.92, 11.274], [3.129, 8.308, 9.391], [3.341, 4.185, 2.632], [3.007, 5.988, 5.442], [5.667, 5.298, 5.344], [6.286, 0.714, 10.412], [6.772, 6.638, 7.286], [4.564, 10.624, 9.767], [4.291, 4.38, 0.361], [3.842, 3.437, 5.077], [10.693, 2.734, 6.789], [6.919, 5.1, 0.538], [5.537, 5.559, 2.772], [0.33, 4.444, 2.536], [8.446, 5.991, 9.999], [5.158, 8.92, 3.318], [9.864, 4.599, 8.274], [1.931, 10.222, 8.161], [8.038, 4.082, 5.991], [5.665, 11.54, 1.781], [5.057, 1.97, 3.237], [1.022, 1.176, 6.974], [10.265, 10.771, 6.782], [1.506, 5.727, 0.692], [1.184, 1.38, 2.782], [1.971, 10.436, 11.435], [10.209, 1.458, 4.437], [0.685, 10.63, 2.108], [2.32, 9.39, 4.24], [9.343, 11.085, 9.466], [8.868, 0.972, 0.161], [2.139, 8.397, 1.406], [5.809, 5.503, 9.586], [2.801, 0.893, 9.91], [9.187, 6.276, 6.258], [3.127, 10.919, 2.392], [5.811, 11.437, 5.334], [3.993, 7.061, 11.556], [7.305, 10.399, 3.318], [10.192, 2.399, 10.026], [9.365, 5.695, 1.99], [5.979, 2.487, 0.68], [3.426, 1.233, 7.591], [1.089, 2.875, 4.951], [7.656, 3.435, 10.161], [7.627, 4.034, 3.126], [8.789, 1.158, 6.823], [11.108, 8.836, 8.437], [11.168, 7.597, 1.376], [8.325, 8.368, 8.604]], "Ta": [[10.072, 4.447, 6.316], [4.716, 0.945, 9.277], [11.11, 5.701, 1.291], [6.472, 9.404, 1.926], [9.444, 4.107, 9.983], [1.711, 5.801, 6.857], [5.95, 4.08, 10.749], [1.347, 8.136, 8.695], [3.367, 8.964, 2.722], [0.487, 9.087, 0.563], [7.366, 5.82, 2.201], [10.74, 0.9, 6.166], [7.05, 0.6, 0.486], [9.524, 9.773, 8.208], [1.72, 11.206, 3.928], [0.024, 2.797, 3.363], [7.168, 6.951, 9.148], [10.411, 0.533, 10.799], [4.169, 5.198, 4.19], [3.255, 5.921, 1.158], [1.777, 0.247, 0.983], [2.627, 2.417, 6.032], [4.422, 8.899, 10.614], [4.37, 2.784, 1.689], [6.282, 0.456, 3.563], [8.678, 2.601, 3.52]], "W": [[7.451, 5.807, 5.771], [7.165, 0.401, 6.542], [1.774, 0.323, 8.475]]}}, "structure_relaxed_by_dft": {"cubic_cell_side_angstrom": 11.573, "positions_angstrom": {"O": [[10.795, 10.331, 11.499], [10.067, 3.857, 4.4], [1.358, 6.171, 8.71], [0.745, 8.136, 10.565], [7.617, 1.343, 2.38], [9.999, 2.542, 2.191], [0.126, 5.381, 6.011], [7.217, 7.691, 1.696], [0.179, 0.365, 9.249], [0.248, 11.294, 4.973], [1.613, 7.732, 6.822], [2.26, 3.905, 7.179], [7.463, 1.487, 4.8], [7.654, 10.404, 7.07], [4.696, 9.275, 0.92], [2.834, 0.723, 4.915], [4.793, 2.767, 9.783], [6.034, 8.218, 10.074], [0.368, 1.145, 0.173], [7.359, 10.313, 0.451], [7.543, 6.596, 4.136], [3.202, 1.626, 0.92], [3.402, 6.788, 2.978], [6.05, 1.115, 7.796], [10.549, 4.881, 11.25], [3.148, 8.27, 9.323], [3.263, 4.203, 2.626], [3.075, 5.968, 5.502], [5.69, 5.194, 5.303], [6.272, 0.732, 10.376], [6.725, 6.644, 7.235], [4.537, 10.614, 9.763], [4.263, 4.424, 0.371], [3.824, 3.414, 5.061], [10.677, 2.716, 6.762], [6.908, 5.088, 0.517], [5.502, 5.476, 2.732], [0.314, 4.426, 2.536], [8.391, 5.969, 9.935], [5.17, 8.899, 3.34], [9.867, 4.601, 8.23], [1.922, 10.174, 8.147], [8.033, 4.07, 5.988], [5.633, 11.503, 1.774], [5.046, 2.009, 3.225], [1.033, 1.151, 6.938], [10.23, 10.729, 6.763], [1.47, 5.703, 0.682], [1.192, 1.328, 2.751], [2.054, 10.34, 11.409], [10.187, 1.443, 4.4], [0.724, 10.538, 2.073], [2.344, 9.362, 4.232], [9.281, 11.064, 9.462], [8.855, 0.98, 0.198], [2.172, 8.244, 1.412], [5.739, 5.515, 9.524], [2.774, 0.9, 9.904], [9.179, 6.267, 6.187], [3.139, 10.894, 2.386], [5.765, 11.44, 5.34], [3.998, 7.053, 11.508], [7.301, 10.401, 3.315], [10.141, 2.381, 9.998], [9.322, 5.685, 1.988], [5.953, 2.515, 0.671], [3.413, 1.22, 7.579], [1.096, 2.835, 4.917], [7.601, 3.429, 10.086], [7.618, 4.043, 3.13], [8.777, 1.157, 6.811], [11.076, 8.836, 8.456], [11.132, 7.573, 1.403], [8.299, 8.328, 8.554]], "Ta": [[10.049, 4.434, 6.285], [4.704, 0.965, 9.262], [11.074, 5.673, 1.287], [6.478, 9.4, 1.918], [9.392, 4.098, 9.931], [1.715, 5.768, 6.853], [5.908, 4.101, 10.709], [1.339, 8.111, 8.673], [3.4, 8.934, 2.712], [0.506, 9.039, 0.584], [7.35, 5.806, 2.188], [10.713, 0.887, 6.143], [7.026, 0.635, 0.495], [9.475, 9.752, 8.195], [1.732, 11.164, 3.921], [0.02, 2.756, 3.336], [7.103, 6.946, 9.107], [10.376, 0.534, 10.77], [4.161, 5.167, 4.184], [3.211, 5.969, 1.178], [1.82, 0.233, 0.956], [2.617, 2.395, 6.027], [4.378, 8.886, 10.596], [4.345, 2.834, 1.686], [6.234, 0.474, 3.559], [8.653, 2.59, 3.523]], "W": [[7.43, 5.806, 5.739], [7.136, 0.433, 6.537], [1.766, 0.316, 8.462]]}}, "run_times": ["melt and quench on the learned potential PET-MAD-S 1.6 (with VASP's single points, to correct its pressure), 6 runs (99 to 103 atoms): 4,504 to 9,503 s each on 4 vCPUs (AMD EPYC, Intel Xeon).", "r²SCAN+rVV10 relaxation in VASP, 6 runs (99 to 103 atoms): 694 to 1,846 s each on 16 vCPUs (AMD EPYC).", "r²SCAN response to a field in VASP, 4 runs (99 to 103 atoms): 3,461 to 5,263 s each on 16 vCPUs (AMD EPYC).", "r²SCAN+rVV10 force constants in VASP, 4 runs (99 to 103 atoms): 718 to 1,386 s each on 16 vCPUs (AMD EPYC).", "r²SCAN+rVV10 elastic constants in VASP, 6 runs (99 to 103 atoms): 1,139 to 4,936 s each on 16 vCPUs (AMD EPYC, Intel Xeon).", "HSE06 levels in VASP, 4 runs (99 to 103 atoms): 262 to 632 s each on 16 vCPUs (AMD EPYC, Intel Xeon).", "r²SCAN optical spectrum in VASP, 4 runs (99 to 103 atoms): 695 to 1,998 s each on 16 vCPUs (AMD EPYC).", "r²SCAN response to a field in VASP (again, by damped steps, as the Born charges had missed their sum rule), 2 runs (99 to 103 atoms): 3,632 to 6,047 s each on 16 vCPUs (AMD EPYC, Intel Xeon)."]}